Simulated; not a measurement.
{"formula": "TbHoN2", "space_group": "R-3m", "property": "effective masses", "method": {"name": "r²SCAN without spin–orbit coupling or phonons, as the bare bands' conductivity masses, averaged over each edge's carriers at 300 K", "program": "Our DFT code and BoltzTraP2 26.3.1"}, "notes": ["A carrier's mass is the harmonic mean over directions.", "The distance to the next band is the least at one k-point, among the states within 0.1 eV of the edge.", "Real 4f levels, which are left out, can lie within the gap, and then take the place of a band edge.", "Coordinates of k are in the reciprocal axes of the conventional cell.", "The remaining notes are on the crystal's structure and ground state.", "Tb and Ho are calculated as trivalent, with their 4f electrons held in the core, so those moments and levels are left out. Their PAW files are pslibrary's, regenerated with an added f projector that was set by agreement with VASP."], "caution": "Some of these results are doubtful; see the notes after them.", "structure": {"cell": {"a": 3.457, "c": 16.937}, "sites": [["Tb", "3a", 0, 0, 0], ["Ho", "3b", 0, 0, 0.5], ["N", "6c", 0, 0, 0.2489]], "relaxed_in": "r²SCAN", "starting_structure": "a calculated one from the Alexandria database"}, "values": {"electron_mass_mₑ": 0.18, "electron_density_of_states_mass_mₑ": 0.54, "effective_density_of_conduction_states_at_300_K_per_cm3": 1e+19, "conduction_bottom_at": "zone-boundary point k = (0, 0.5, 1)", "distance_to_the_next_conduction_band_eV": "over 5", "hole_mass_mₑ": 0.46, "hole_masses_by_direction_mₑ": {"in the ab plane": 0.46, "along c": 0.47}, "hole_density_of_states_mass_mₑ": 1.1, "effective_density_of_valence_states_at_300_K_per_cm3": 3e+19, "valence_top_at": "Γ", "distance_to_the_next_valence_band_eV": 0.0}, "ground_state": {"method": "r²SCAN", "program": "our DFT code", "energy_above_hull_meV_per_atom": 3, "magnetic_order_without_4f_moments": "none"}, "notes_on_the_results": {"notes": ["Electrons, whose edge lies at the zone-boundary point k = (0, 0.5, 1): 0.18 mₑ in all directions. Their density-of-states mass, with all bands and valleys, is 0.54 mₑ. At the edge's own wavevector, the next band lies 5.95 eV higher. Among the states within 0.1 eV of the edge, that vertical distance falls to about 5.48 eV.", "Three bands meet at the valence top, to within 5 meV.", "The gap of these bands, 0.36 eV, is well under HSE06's, 0.84, so a light band's mass is probably too light.", "The remaining notes are on the crystal's structure and ground state.", "In r²SCAN, a gap as narrow as this crystal's is often half the real one, or less."], "on_the_method": {"known_error": "These bands' gap is far from HSE06's, which our tests don't cover, and a light band's mass can then be off by a factor of two or more."}}, "run_times": {"this_property": ["Our DFT code, r²SCAN single point with band energies, 6 runs (4 atoms, 392 k-points): from 6 s (bands at 14 k-points) to 10 s (bands at 320 k-points) on 4 vCPUs (Intel Xeon), summing to 50 s.", "BoltzTraP2, band interpolation and Boltzmann transport (4 atoms, 4 bands, 527 irreducible k-points): 47 s on 4 vCPUs (AMD EPYC).", "Together these used 6.5 vCPU-minutes."]}}